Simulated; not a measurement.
{"material": "amorphous Zn₀.₇Ti₀.₃O₁.₃ on GaN", "family": "amorphous insulators on GaN and silicon carbide", "design": {"channel": "GaN", "host": "Zn", "guest": "Ti", "share": 0.3, "nitrogen": 0}, "what": "band alignment of amorphous Zn₀.₇Ti₀.₃O₁.₃ on GaN(0001)", "method": "The line-up is the mean of 10 stacks in r²SCAN, and the insulator's edges are the median of 6 vibrating cells in dielectric-dependent PBE0. All were quenched with the learned potential PET-MAD. The channel's edges are HSE06's, with spin–orbit coupling. The code is our DFT code, but for the channel's lattice and spin–orbit shift and the permittivity, which are VASP's. The interfaces are abrupt, with no interlayer. A stack has a gap if r²SCAN gives it over 0.3 eV at its one k-point. The others are averaged in, and the barriers are unsound if they are the majority. The optical permittivity is from r²SCAN in VASP.", "check_against_measurements": {"summary": "Barriers for holes were compared with 18 photoemission values from three groups, mostly of simple oxides on GaN. A change of insulator within one group's values was 0.63 eV off, against 1.03 eV for predicting no change, but among the metal oxides alone it was hardly better than predicting no change. Barriers for electrons failed the same check (1.6 eV off, no better than no change), and oxynitrides, the interface's own dipole and the other properties are unchecked.", "properties": {"barrier for holes": {"bar": "missed, with an error in a change of 0.63 eV, where 0.5 was allowed and predicting no change gives 1.03", "least_change_taken_as_resolved": "0.65 eV"}}, "failed": {"barrier for electrons": "an error in a change of 1.63 eV, against a bar of 0.50 and 1.60 for predicting no change"}}, "known_limit": "Against 12 measured cases on GaN and SiC, ten of this method's conduction edges were within about 0.8 eV, as often high as low. MgO's was about 3 eV too low, and that of an oxide of Al and Ti 1.5 eV too high. So a change in the barrier for electrons between insulators was no better than predicting none.", "caveats": ["By our own rule, a cell is partly crystallised if its cations' strongest Bragg peak is over half a perfect crystal's. Glassy ones have 0.15 to 0.4 of it, and some lie between.", "The hybrid's gaps of these glasses can miss those of real films by about 2 eV either way. Silica's is 9.9 eV against a measured 8.9 (Afanas'ev and Stesmans, 2000), and MgO's barriers on GaN are 2.3 eV for holes and 0.1 for electrons, against a measured 1.2 and 2.8 (Supardan and colleagues, 2019)."], "against_photoemission": "This very pair wasn't compared. In the check's ZnO on GaN, the barrier for holes is 0.71 eV below one group's measured value. This design may miss by another amount.", "percent_of_stacks_with_a_gap": 100.0, "channel_gap_ev": 3.154, "values": {"electron_barrier_ev": 0.507, "hole_barrier_ev": 0.767, "insulator_gap_ev": 4.428, "density_g_cm3": 4.759, "optical_permittivity": 4.25}, "standard_errors_of_sampling": {"electron_barrier_ev": 0.091, "hole_barrier_ev": 0.084, "insulator_gap_ev": 0.09, "density_g_cm3": 0.044, "optical_permittivity": 0.056}, "partly_crystallised_but_counted_with_the_rest": {"stacks": "1 of 10", "cells_of_the_glass": "0 of 6"}, "definitions": "The barrier for holes is the channel's valence edge less the insulator's, and that for electrons is the insulator's conduction edge less the channel's. By our own rule, the glass's valence edge passes over one filled level for every 20 anions, which in oxides usually puts it 0.2 to 0.7 eV under the highest, and with nitrogen can put it further. Its conduction edge passes over up to as many empty levels that are spread over fewer than ten atoms.", "run_times": ["r²SCAN and HSE06 on the channel's crystal in our DFT code (4 atoms): 11 s on 16 vCPUs (Intel Xeon).", "melt, quench and vibrations of the glass with PET-MAD, 6 runs (124 atoms): 2,600 to 3,142 s each on 4 vCPUs (AMD EPYC).", "r²SCAN relaxation of the glass in our DFT code, 6 runs (124 atoms): 195 to 1,601 s each on 16 vCPUs (AMD EPYC, Intel Xeon).", "levels of the glass in our DFT code, once with HSE06 and twice with dielectric-dependent PBE0, 6 runs (124 atoms): 443 to 730 s each on 16 vCPUs (AMD EPYC, Intel Xeon).", "melt and quench of the insulator on the channel with PET-MAD, 10 runs (308 atoms): 1,702 to 4,162 s each on 16 vCPUs (AMD EPYC).", "r²SCAN relaxation of the stack in our DFT code, 10 runs (398 atoms): 483 to 1,217 s each on 16 vCPUs (AMD EPYC, Intel Xeon)."]}